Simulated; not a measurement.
{"formula": "Pt", "space_group": "Fm-3m", "property": "sound speeds, the Debye temperature, and rough estimates of the thermal conductivity", "method": {"name": "Christoffel's equation for sound, starting from the crystal as relaxed in vdW-DF-cx", "program": "VASP 6.6.1", "run_in": "vdW-DF-cx", "by_quantity": ["Debye temperature, longitudinal speed of sound, transverse speed of sound: vdW-DF-cx, from the elastic constants"], "in_general": "The elastic constants, from strained cells in the ground state's own method, give the speeds and the Debye temperature. Cahill's model gives the conductivity of a glass, and Slack's formula a rough one for the crystal, with no scattering calculated and the anharmonicity guessed from Poisson's ratio. In our test on 51 measured crystals, with r²SCAN's elastic constants, Slack's was typically off by a factor of 2.6, either way. The ground state's own program gives the stresses. Our own scripts fit the elastic constants to them, and apply the published formulas."}, "values": {"longitudinal_sound_speed_of_a_polycrystal_in_km/s": 4.12, "shear_sound_speed_of_a_polycrystal_in_km/s": 1.69, "Debye_mean_of_the_sound_speeds_in_km/s": 1.91, "highest_sound_speed_in_any_direction_in_km/s": 4.2, "lowest_sound_speed_in_any_direction_in_km/s": 1.5, "acoustic_impedance_of_a_polycrystal_in_MRayl": 88.1, "Debye_temperature_from_the_elastic_constants_in_K": 229, "least_lattice_thermal_conductivity_at_300_K_by_Cahill's_model_in_W/(m_K)": 0.64, "lattice_thermal_conductivity_at_300_K_by_Slack's_formula_in_W/(m_K)": null}, "structure": {"cell": {"a": 3.927}, "sites": [["Pt", "4a", 0, 0, 0]], "relaxed_in": "vdW-DF-cx", "starting_structure": "a measured one from the Crystallography Open Database"}, "notes_on_the_results": {"notes": ["Sound, from the elastic constants by VASP's vdW-DF-cx: in a polycrystal 4.12 km/s lengthwise and 1.69 in shear, from a bulk modulus of 282 GPa, a shear modulus of 60.9 GPa and a density of 21.39 g/cm³. Its acoustic impedance is 88.1 MRayl.", "The three waves' speeds in km/s are 4.02, 1.82 and 1.82 along a. Over all directions they range from 1.50 to 4.20.", "Debye temperature: 229 K, from a mean speed of 1.91 km/s, which is over the single crystal's directions and weights the slowest waves most.", "Cahill's model gives 0.64 W/(m K) at 300 K for the conductivity that its lattice would have as a glass, which is roughly the least that it could have.", "In vdW-DF-cx it is a metal, whose electrons carry and scatter heat, so Slack's estimate is left out."]}, "run_times": {"this_calculation": ["The learned potential PET-OMat, finite-difference Hessian to precondition DFT's relaxation, 2 runs (1 atom): 1 s each on 4 vCPUs (AMD EPYC).", "VASP, vdW-DF-cx relaxation in a fixed cell for the elastic constants, 2 runs (1 atom, 29×29×29 k-mesh, 1 step): 84 s to 1.7 min each on 16 vCPUs (AMD EPYC).", "Together these used 49 vCPU-minutes."]}}